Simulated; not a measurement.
{"formula": "C4H6N4O", "space_group": "P2_1/c", "property": "electric field gradients and quadrupole couplings", "method": {"name": "r²SCAN+rVV10", "program": "dft", "known_error": "In our tests on 74 crystals, 83 quadrupole couplings of various elements lay typically 10% from the measured ones, and within 25% four times in five, though small ones can be far off."}, "notes": ["The gradients are for atoms at rest. Vzz is the tensor's principal value of largest size. A coupling is the size of eQVzz/h, for the isotope's tabulated quadrupole moment Q (Stone, IAEA, INDC(NDS)-0833, 2021). A site's number counts its element's sites in the structure's order.", "Our tests had no ²H, and no ¹⁴N in a molecule. Where water or a CH₃, NH₃ or NH₄ group turns, a measured coupling is an average, and can be far smaller.", "The remaining notes are on the crystal's structure and ground state.", "In a crystal of molecules, the gap in r²SCAN+rVV10 was typically 35 to 45% narrower than by G₀W₀ in our tests."], "caution": "Some of these results are doubtful; see the notes after them.", "values": {"sites": {"C1": {"Vzz_1e21_V_per_m2": 2.4, "asymmetry": 0.69}, "C2": {"Vzz_1e21_V_per_m2": 3.12, "asymmetry": 0.71}, "C3": {"Vzz_1e21_V_per_m2": -3.12, "asymmetry": 0.77}, "C4": {"Vzz_1e21_V_per_m2": -0.37, "asymmetry": 0.51}, "H1": {"Vzz_1e21_V_per_m2": 2.81, "asymmetry": 0.21, "isotope": "2H", "quadrupole_coupling_size_MHz": 0.194, "highest_NQR_line_MHz": 0.156}, "H2": {"Vzz_1e21_V_per_m2": 3.35, "asymmetry": 0.14, "isotope": "2H", "quadrupole_coupling_size_MHz": 0.231, "highest_NQR_line_MHz": 0.182}, "H3": {"Vzz_1e21_V_per_m2": 2.85, "asymmetry": 0.21, "isotope": "2H", "quadrupole_coupling_size_MHz": 0.197, "highest_NQR_line_MHz": 0.158}, "H4": {"Vzz_1e21_V_per_m2": 3.42, "asymmetry": 0.18, "isotope": "2H", "quadrupole_coupling_size_MHz": 0.237, "highest_NQR_line_MHz": 0.188}, "H5": {"Vzz_1e21_V_per_m2": 2.93, "asymmetry": 0.19, "isotope": "2H", "quadrupole_coupling_size_MHz": 0.203, "highest_NQR_line_MHz": 0.162}, "H6": {"Vzz_1e21_V_per_m2": 2.98, "asymmetry": 0.12, "isotope": "2H", "quadrupole_coupling_size_MHz": 0.206, "highest_NQR_line_MHz": 0.161}, "O": {"Vzz_1e21_V_per_m2": -12.4, "asymmetry": 0.85, "isotope": "17O", "quadrupole_coupling_size_MHz": 7.65, "highest_NQR_line_MHz": 2.07}, "N1": {"Vzz_1e21_V_per_m2": 5.86, "asymmetry": 0.77, "Vzz_axis": "at 31° to its shortest bond (to C)", "isotope": "14N", "quadrupole_coupling_size_MHz": 2.9, "highest_NQR_line_MHz": 2.73}, "N2": {"Vzz_1e21_V_per_m2": -6.52, "asymmetry": 0.32, "Vzz_axis": "at 88° to the line to its nearest atom, an H", "isotope": "14N", "quadrupole_coupling_size_MHz": 3.22, "highest_NQR_line_MHz": 2.68}, "N3": {"Vzz_1e21_V_per_m2": -7.62, "asymmetry": 0.39, "Vzz_axis": "at 83° to the line to its nearest atom, an H", "isotope": "14N", "quadrupole_coupling_size_MHz": 3.77, "highest_NQR_line_MHz": 3.19}, "N4": {"Vzz_1e21_V_per_m2": -7.23, "asymmetry": 0.38, "Vzz_axis": "at 79° to the line to its nearest atom, an H", "isotope": "14N", "quadrupole_coupling_size_MHz": 3.57, "highest_NQR_line_MHz": 3.02}}}, "structure": {"cell": {"a": 7.547, "b": 9.661, "c": 7.231, "beta": 113.1}, "sites": [["C", "4e", 0.0277, 0.2375, 0.1955], ["C", "4e", 0.2321, 0.6471, 0.0325], ["C", "4e", 0.247, 0.6044, 0.5183], ["C", "4e", 0.3333, 0.7307, 0.6016], ["H", "4e", 0.0038, 0.5251, 0.291], ["H", "4e", 0.2032, 0.0458, 0.6122], ["H", "4e", 0.2543, 0.1715, 0.9175], ["H", "4e", 0.2698, 0.1476, 0.3996], ["H", "4e", 0.4327, 0.5206, 0.2338], ["H", "4e", 0.4737, 0.7314, 0.7233], ["O", "4e", 0.3175, 0.0143, 0.0665], ["N", "4e", 0.0528, 0.6426, 0.8834], ["N", "4e", 0.0618, 0.6146, 0.3683], ["N", "4e", 0.2053, 0.2382, 0.3395], ["N", "4e", 0.3059, 0.5214, 0.1093]], "relaxed_in": "r²SCAN+rVV10", "starting_structure": "a measured one from the Crystallography Open Database"}, "ground_state": {"method": "r²SCAN+rVV10", "program": "dft", "energy_above_hull_meV_per_atom": 61, "magnetic_order": "none"}, "notes_on_the_results": {"notes": ["By Löwdin's projections, N2's p orbital along the axis of Vzz holds 1.57 electrons, and the two across it 1.25 each on average; N3's p orbital along the axis of Vzz holds 1.67 electrons, and the two across it 1.29 each on average; N4's p orbital along the axis of Vzz holds 1.67 electrons, and the two across it 1.28 each on average. These counts move charge from anions to cations, so they compare only between sites with like neighbours, and to about 0.03 electron. In our tests such counts followed large changes of a gradient, but not always those of about 10%.", "Where the asymmetry is near 1, Vzz's sign and axis say little.", "The remaining notes are on the crystal's structure and ground state.", "Learned potentials relaxed some other structures of this formula and put them higher, and DFT didn't calculate them, so one may still be lower."]}, "run_times": {"this_property": ["r²SCAN+rVV10 single point with electric field gradients (60 atoms, 90 k-points): 30 s on 16 vCPUs (Intel Xeon).", "r²SCAN+rVV10 single point (60 atoms, 90 k-points): 49 s on 16 vCPUs (Intel Xeon).", "Together these used 21 vCPU-minutes."]}}